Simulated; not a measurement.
{"series": "O K edges: added H atoms in amorphous In–Ga–Zn oxides with In:Zn = 1:2", "what_changes": "Ga's share of the cations, and the rate of cooling where the members' names differ in it", "about": "These values are gathered from the members' own records, and the series may have further members that aren't given here. A pair of members is compared in the methods that have both. The methods disagree on it if two put it in opposite orders, each by more than any stated margin, and it's otherwise too close to tell if one is within that margin. Signs are counted likewise. A percentage is null where the mean size is within the margin. Agreement between methods doesn't show that they're right.", "quantities": [{"quantity": "the mean over a film of the change from the perfect film in the edge of a hydroxyl's O at charge +1, in eV", "methods_and_checks": ["Plane-wave PAW DFT in VASP 6.6.1, with the potentials In_d, Ga_d_GW, Zn, O and H, at 450 eV, in a periodic amorphous cell of about 72 metal atoms, made self-consistent at the one k-point (¼, ¼, ¼). Each run begins with a rough one in PBEsol, which in a charged cell gives a BRMIX warning, as it starts from neutral atoms. Every run is a single point at a structure that r²SCAN relaxed in our DFT code, in a cell that a learned potential had quenched. A defect's structure is a minimum from a search about one site. It needn't be the lowest there, nor its charge the stable one. The cell has one defect for about 100 O, and a uniform background cancels any charge. Its O are matched to the perfect film's by the least movement, which also names any vacant site, and a distance from the defect is from the nearest of that site and its H. The O K edge is the absorption of X-rays by one O's 1s electron, in the dipole approximation, as the mean of three polarisations. The cell is made self-consistent, without spin, with a whole 1s electron or half of one taken from that O and from the cell, in the meta-GGA r²SCAN or LAK. With that density held, the empty levels are found at four special k-points. A line's energy is its level, plus the cost in total energy of the whole hole in the same functional, plus one constant for each method, which puts crystalline ZnO's highest peak at 537.6 eV, the median of seven published spectra, which span 1.1 eV. Lines are Gaussians, 1 eV wide at half height, and there are no vibrations or excitations of a second electron. Everything is for 528 to 548 eV. The edge is where the cross-section first reaches 0.25 Mb, the mean energy is weighted by it, and a peak is a maximum that stands out by 3% of the highest. An initial-state shift is the depth of r²SCAN's 1s level with no hole, less the mean in the perfect cell. For that, the levels of the half of the atoms that lie furthest from the defect are aligned with the perfect cell's. The O is the hydroxyl's, or at a vacancy the one within 4 Å whose level the vacancy changes most, up or down. It's compared with the O at the same site of the perfect film. A film's spectrum would be the mean over all its O. The initial-state shifts aren't corrected for the charged defect's periodic images or background. In, Ga and Zn count as bonded to O within 2.65, 2.35 and 2.5 Å, and to H within 2.45, 2.2 and 2.25, and H to O within 1.3. At three sites in r²SCAN with a whole hole, a 3×3×3 mesh in place of the four k-points changed the cross-section by 1% on average, and moved the edge and peaks by at most 0.1 eV, though a faint peak can come or go. No larger cell was tried, and no second code has repeated a spectrum. Six measured peaks of crystalline β-Ga₂O₃, In₂O₃ and Mg(OH)₂ were compared with our nearest ones. On the scale that we had fixed beforehand, from the highest peaks of ZnO and MgO, r²SCAN's with a whole hole were 1.0 eV off on average, or 30% of the peaks' spacing, which misses our bar of 15%. That matched different peaks of MgO, so after seeing the spectra we set the scale here on ZnO alone. On it the miss is 0.5 eV (15%) with a whole hole in either functional, which is no fresh test. Half a hole does as well on the oxides, but gives no separate first peak in the hydroxide. The heights weren't checked, and we found no measured spectrum of a film like these or of a defect. Sites with no such form, which can be most of them, give no value. Two sites that lead to one form count once, and a quantity is over those that have it in all its methods. The methods share their atoms, so they can agree on a difference that is only the sample's scatter."], "members": [{"member": "In:Ga:Zn = 1:0:2, cooled at 10 K/ps", "note": "Over 27 values, with a standard error of about 0.07. In 4, the form lies over another that a wider search found at its site. In 1, the form relaxes to another structure in HSE06. In 5, the form leaves a lasting rearrangement of the film.", "r²SCAN, whole hole": 1.75, "r²SCAN, half a hole": 2.01, "LAK, whole hole": 1.84}, {"member": "In:Ga:Zn = 1:1:2, cooled at 30 K/ps", "note": "Over 34 values, with a standard error of about 0.05. In 3, the form lies over another that a wider search found at its site. In 7, the form leaves a lasting rearrangement of the film.", "r²SCAN, whole hole": 1.88, "r²SCAN, half a hole": 2.11, "LAK, whole hole": 1.94}, {"member": "In:Ga:Zn = 1:3:2, cooled at 10 K/ps", "note": "Over 35 values, with a standard error of about 0.06. In 4, the form lies over another that a wider search found at its site. In 4, the form leaves a lasting rearrangement of the film.", "r²SCAN, whole hole": 1.83, "r²SCAN, half a hole": 2.01, "LAK, whole hole": 1.89}], "agreement": {"margin": 0.1, "all methods": {"on_each_member's_sign": {"agree": 3, "disagree": 0}, "on_each_pair's_order": {"agree": 0, "disagree": 0, "too_close_to_tell": 3}}, "r²SCAN, half a hole against r²SCAN, whole hole": {"on_each_member's_sign": {"agree": 3, "disagree": 0}, "on_each_pair's_order": {"agree": 0, "disagree": 0, "too_close_to_tell": 3}, "mean_difference": 0.223, "mean_absolute_difference_as_percent_of_the_mean_size": 12.3, "mean_absolute_difference_in_changes_between_members_as_percent_of_their_mean_size": null}, "LAK, whole hole against r²SCAN, whole hole": {"on_each_member's_sign": {"agree": 3, "disagree": 0}, "on_each_pair's_order": {"agree": 0, "disagree": 0, "too_close_to_tell": 3}, "mean_difference": 0.07, "mean_absolute_difference_as_percent_of_the_mean_size": 3.8, "mean_absolute_difference_in_changes_between_members_as_percent_of_their_mean_size": null}}}, {"quantity": "the mean over a film of the change from the perfect film in the mean energy of a hydroxyl's O at charge +1, in eV", "methods_and_checks": ["Plane-wave PAW DFT in VASP 6.6.1, with the potentials In_d, Ga_d_GW, Zn, O and H, at 450 eV, in a periodic amorphous cell of about 72 metal atoms, made self-consistent at the one k-point (¼, ¼, ¼). Each run begins with a rough one in PBEsol, which in a charged cell gives a BRMIX warning, as it starts from neutral atoms. Every run is a single point at a structure that r²SCAN relaxed in our DFT code, in a cell that a learned potential had quenched. A defect's structure is a minimum from a search about one site. It needn't be the lowest there, nor its charge the stable one. The cell has one defect for about 100 O, and a uniform background cancels any charge. Its O are matched to the perfect film's by the least movement, which also names any vacant site, and a distance from the defect is from the nearest of that site and its H. The O K edge is the absorption of X-rays by one O's 1s electron, in the dipole approximation, as the mean of three polarisations. The cell is made self-consistent, without spin, with a whole 1s electron or half of one taken from that O and from the cell, in the meta-GGA r²SCAN or LAK. With that density held, the empty levels are found at four special k-points. A line's energy is its level, plus the cost in total energy of the whole hole in the same functional, plus one constant for each method, which puts crystalline ZnO's highest peak at 537.6 eV, the median of seven published spectra, which span 1.1 eV. Lines are Gaussians, 1 eV wide at half height, and there are no vibrations or excitations of a second electron. Everything is for 528 to 548 eV. The edge is where the cross-section first reaches 0.25 Mb, the mean energy is weighted by it, and a peak is a maximum that stands out by 3% of the highest. An initial-state shift is the depth of r²SCAN's 1s level with no hole, less the mean in the perfect cell. For that, the levels of the half of the atoms that lie furthest from the defect are aligned with the perfect cell's. The O is the hydroxyl's, or at a vacancy the one within 4 Å whose level the vacancy changes most, up or down. It's compared with the O at the same site of the perfect film. A film's spectrum would be the mean over all its O. The initial-state shifts aren't corrected for the charged defect's periodic images or background. In, Ga and Zn count as bonded to O within 2.65, 2.35 and 2.5 Å, and to H within 2.45, 2.2 and 2.25, and H to O within 1.3. At three sites in r²SCAN with a whole hole, a 3×3×3 mesh in place of the four k-points changed the cross-section by 1% on average, and moved the edge and peaks by at most 0.1 eV, though a faint peak can come or go. No larger cell was tried, and no second code has repeated a spectrum. Six measured peaks of crystalline β-Ga₂O₃, In₂O₃ and Mg(OH)₂ were compared with our nearest ones. On the scale that we had fixed beforehand, from the highest peaks of ZnO and MgO, r²SCAN's with a whole hole were 1.0 eV off on average, or 30% of the peaks' spacing, which misses our bar of 15%. That matched different peaks of MgO, so after seeing the spectra we set the scale here on ZnO alone. On it the miss is 0.5 eV (15%) with a whole hole in either functional, which is no fresh test. Half a hole does as well on the oxides, but gives no separate first peak in the hydroxide. The heights weren't checked, and we found no measured spectrum of a film like these or of a defect. Sites with no such form, which can be most of them, give no value. Two sites that lead to one form count once, and a quantity is over those that have it in all its methods. The methods share their atoms, so they can agree on a difference that is only the sample's scatter."], "members": [{"member": "In:Ga:Zn = 1:0:2, cooled at 10 K/ps", "note": "Over 27 values, with a standard error of about 0.04. In 4, the form lies over another that a wider search found at its site. In 1, the form relaxes to another structure in HSE06. In 5, the form leaves a lasting rearrangement of the film.", "r²SCAN, whole hole": 0.97, "r²SCAN, half a hole": 1.43, "LAK, whole hole": 1.0}, {"member": "In:Ga:Zn = 1:1:2, cooled at 30 K/ps", "note": "Over 34 values, with a standard error of about 0.04. In 3, the form lies over another that a wider search found at its site. In 7, the form leaves a lasting rearrangement of the film.", "r²SCAN, whole hole": 0.88, "r²SCAN, half a hole": 1.37, "LAK, whole hole": 0.91}, {"member": "In:Ga:Zn = 1:3:2, cooled at 10 K/ps", "note": "Over 35 values, with a standard error of about 0.04. In 4, the form lies over another that a wider search found at its site. In 4, the form leaves a lasting rearrangement of the film.", "r²SCAN, whole hole": 0.86, "r²SCAN, half a hole": 1.3, "LAK, whole hole": 0.89}], "agreement": {"margin": 0.06, "all methods": {"on_each_member's_sign": {"agree": 3, "disagree": 0}, "on_each_pair's_order": {"agree": 1, "disagree": 0, "too_close_to_tell": 2}}, "r²SCAN, half a hole against r²SCAN, whole hole": {"on_each_member's_sign": {"agree": 3, "disagree": 0}, "on_each_pair's_order": {"agree": 1, "disagree": 0, "too_close_to_tell": 2}, "mean_difference": 0.463, "mean_absolute_difference_as_percent_of_the_mean_size": 51.3, "mean_absolute_difference_in_changes_between_members_as_percent_of_their_mean_size": 45.5}, "LAK, whole hole against r²SCAN, whole hole": {"on_each_member's_sign": {"agree": 3, "disagree": 0}, "on_each_pair's_order": {"agree": 2, "disagree": 0, "too_close_to_tell": 1}, "mean_difference": 0.03, "mean_absolute_difference_as_percent_of_the_mean_size": 3.3, "mean_absolute_difference_in_changes_between_members_as_percent_of_their_mean_size": 0.0}}}, {"quantity": "the mean over a film of the edge of a hydroxyl's O at charge +1, in eV", "methods_and_checks": ["Plane-wave PAW DFT in VASP 6.6.1, with the potentials In_d, Ga_d_GW, Zn, O and H, at 450 eV, in a periodic amorphous cell of about 72 metal atoms, made self-consistent at the one k-point (¼, ¼, ¼). Each run begins with a rough one in PBEsol, which in a charged cell gives a BRMIX warning, as it starts from neutral atoms. Every run is a single point at a structure that r²SCAN relaxed in our DFT code, in a cell that a learned potential had quenched. A defect's structure is a minimum from a search about one site. It needn't be the lowest there, nor its charge the stable one. The cell has one defect for about 100 O, and a uniform background cancels any charge. Its O are matched to the perfect film's by the least movement, which also names any vacant site, and a distance from the defect is from the nearest of that site and its H. The O K edge is the absorption of X-rays by one O's 1s electron, in the dipole approximation, as the mean of three polarisations. The cell is made self-consistent, without spin, with a whole 1s electron or half of one taken from that O and from the cell, in the meta-GGA r²SCAN or LAK. With that density held, the empty levels are found at four special k-points. A line's energy is its level, plus the cost in total energy of the whole hole in the same functional, plus one constant for each method, which puts crystalline ZnO's highest peak at 537.6 eV, the median of seven published spectra, which span 1.1 eV. Lines are Gaussians, 1 eV wide at half height, and there are no vibrations or excitations of a second electron. Everything is for 528 to 548 eV. The edge is where the cross-section first reaches 0.25 Mb, the mean energy is weighted by it, and a peak is a maximum that stands out by 3% of the highest. An initial-state shift is the depth of r²SCAN's 1s level with no hole, less the mean in the perfect cell. For that, the levels of the half of the atoms that lie furthest from the defect are aligned with the perfect cell's. The O is the hydroxyl's, or at a vacancy the one within 4 Å whose level the vacancy changes most, up or down. It's compared with the O at the same site of the perfect film. A film's spectrum would be the mean over all its O. The initial-state shifts aren't corrected for the charged defect's periodic images or background. In, Ga and Zn count as bonded to O within 2.65, 2.35 and 2.5 Å, and to H within 2.45, 2.2 and 2.25, and H to O within 1.3. At three sites in r²SCAN with a whole hole, a 3×3×3 mesh in place of the four k-points changed the cross-section by 1% on average, and moved the edge and peaks by at most 0.1 eV, though a faint peak can come or go. No larger cell was tried, and no second code has repeated a spectrum. Six measured peaks of crystalline β-Ga₂O₃, In₂O₃ and Mg(OH)₂ were compared with our nearest ones. On the scale that we had fixed beforehand, from the highest peaks of ZnO and MgO, r²SCAN's with a whole hole were 1.0 eV off on average, or 30% of the peaks' spacing, which misses our bar of 15%. That matched different peaks of MgO, so after seeing the spectra we set the scale here on ZnO alone. On it the miss is 0.5 eV (15%) with a whole hole in either functional, which is no fresh test. Half a hole does as well on the oxides, but gives no separate first peak in the hydroxide. The heights weren't checked, and we found no measured spectrum of a film like these or of a defect. Sites with no such form, which can be most of them, give no value. Two sites that lead to one form count once, and a quantity is over those that have it in all its methods. The methods share their atoms, so they can agree on a difference that is only the sample's scatter."], "members": [{"member": "In:Ga:Zn = 1:0:2, cooled at 10 K/ps", "note": "Over 27 values, with a standard error of about 0.06. In 4, the form lies over another that a wider search found at its site. In 1, the form relaxes to another structure in HSE06. In 5, the form leaves a lasting rearrangement of the film.", "r²SCAN, whole hole": 533.35, "r²SCAN, half a hole": 533.45, "LAK, whole hole": 533.38}, {"member": "In:Ga:Zn = 1:1:2, cooled at 30 K/ps", "note": "Over 34 values, with a standard error of about 0.08. In 3, the form lies over another that a wider search found at its site. In 7, the form leaves a lasting rearrangement of the film.", "r²SCAN, whole hole": 533.48, "r²SCAN, half a hole": 533.63, "LAK, whole hole": 533.45}, {"member": "In:Ga:Zn = 1:3:2, cooled at 10 K/ps", "note": "Over 35 values, with a standard error of about 0.07. In 4, the form lies over another that a wider search found at its site. In 4, the form leaves a lasting rearrangement of the film.", "r²SCAN, whole hole": 533.67, "r²SCAN, half a hole": 533.82, "LAK, whole hole": 533.66}], "agreement": {"margin": 0.11, "all methods": {"on_each_member's_sign": {"agree": 3, "disagree": 0}, "on_each_pair's_order": {"agree": 2, "disagree": 0, "too_close_to_tell": 1}}, "r²SCAN, half a hole against r²SCAN, whole hole": {"on_each_member's_sign": {"agree": 3, "disagree": 0}, "on_each_pair's_order": {"agree": 3, "disagree": 0}, "mean_difference": 0.133, "mean_absolute_difference_as_percent_of_the_mean_size": 0.0, "mean_absolute_difference_in_changes_between_members_as_percent_of_their_mean_size": 15.6}, "LAK, whole hole against r²SCAN, whole hole": {"on_each_member's_sign": {"agree": 3, "disagree": 0}, "on_each_pair's_order": {"agree": 2, "disagree": 0, "too_close_to_tell": 1}, "mean_difference": -0.00333, "mean_absolute_difference_as_percent_of_the_mean_size": 0.0, "mean_absolute_difference_in_changes_between_members_as_percent_of_their_mean_size": 18.7}}}, {"quantity": "the mean over a film of the mean energy of a hydroxyl's O at charge +1, in eV", "methods_and_checks": ["Plane-wave PAW DFT in VASP 6.6.1, with the potentials In_d, Ga_d_GW, Zn, O and H, at 450 eV, in a periodic amorphous cell of about 72 metal atoms, made self-consistent at the one k-point (¼, ¼, ¼). Each run begins with a rough one in PBEsol, which in a charged cell gives a BRMIX warning, as it starts from neutral atoms. Every run is a single point at a structure that r²SCAN relaxed in our DFT code, in a cell that a learned potential had quenched. A defect's structure is a minimum from a search about one site. It needn't be the lowest there, nor its charge the stable one. The cell has one defect for about 100 O, and a uniform background cancels any charge. Its O are matched to the perfect film's by the least movement, which also names any vacant site, and a distance from the defect is from the nearest of that site and its H. The O K edge is the absorption of X-rays by one O's 1s electron, in the dipole approximation, as the mean of three polarisations. The cell is made self-consistent, without spin, with a whole 1s electron or half of one taken from that O and from the cell, in the meta-GGA r²SCAN or LAK. With that density held, the empty levels are found at four special k-points. A line's energy is its level, plus the cost in total energy of the whole hole in the same functional, plus one constant for each method, which puts crystalline ZnO's highest peak at 537.6 eV, the median of seven published spectra, which span 1.1 eV. Lines are Gaussians, 1 eV wide at half height, and there are no vibrations or excitations of a second electron. Everything is for 528 to 548 eV. The edge is where the cross-section first reaches 0.25 Mb, the mean energy is weighted by it, and a peak is a maximum that stands out by 3% of the highest. An initial-state shift is the depth of r²SCAN's 1s level with no hole, less the mean in the perfect cell. For that, the levels of the half of the atoms that lie furthest from the defect are aligned with the perfect cell's. The O is the hydroxyl's, or at a vacancy the one within 4 Å whose level the vacancy changes most, up or down. It's compared with the O at the same site of the perfect film. A film's spectrum would be the mean over all its O. The initial-state shifts aren't corrected for the charged defect's periodic images or background. In, Ga and Zn count as bonded to O within 2.65, 2.35 and 2.5 Å, and to H within 2.45, 2.2 and 2.25, and H to O within 1.3. At three sites in r²SCAN with a whole hole, a 3×3×3 mesh in place of the four k-points changed the cross-section by 1% on average, and moved the edge and peaks by at most 0.1 eV, though a faint peak can come or go. No larger cell was tried, and no second code has repeated a spectrum. Six measured peaks of crystalline β-Ga₂O₃, In₂O₃ and Mg(OH)₂ were compared with our nearest ones. On the scale that we had fixed beforehand, from the highest peaks of ZnO and MgO, r²SCAN's with a whole hole were 1.0 eV off on average, or 30% of the peaks' spacing, which misses our bar of 15%. That matched different peaks of MgO, so after seeing the spectra we set the scale here on ZnO alone. On it the miss is 0.5 eV (15%) with a whole hole in either functional, which is no fresh test. Half a hole does as well on the oxides, but gives no separate first peak in the hydroxide. The heights weren't checked, and we found no measured spectrum of a film like these or of a defect. Sites with no such form, which can be most of them, give no value. Two sites that lead to one form count once, and a quantity is over those that have it in all its methods. The methods share their atoms, so they can agree on a difference that is only the sample's scatter."], "members": [{"member": "In:Ga:Zn = 1:0:2, cooled at 10 K/ps", "note": "Over 27 values, with a standard error of about 0.05. In 4, the form lies over another that a wider search found at its site. In 1, the form relaxes to another structure in HSE06. In 5, the form leaves a lasting rearrangement of the film.", "r²SCAN, whole hole": 539.46, "r²SCAN, half a hole": 540.07, "LAK, whole hole": 539.45}, {"member": "In:Ga:Zn = 1:1:2, cooled at 30 K/ps", "note": "Over 34 values, with a standard error of about 0.04. In 3, the form lies over another that a wider search found at its site. In 7, the form leaves a lasting rearrangement of the film.", "r²SCAN, whole hole": 539.37, "r²SCAN, half a hole": 540.07, "LAK, whole hole": 539.34}, {"member": "In:Ga:Zn = 1:3:2, cooled at 10 K/ps", "note": "Over 35 values, with a standard error of about 0.05. In 4, the form lies over another that a wider search found at its site. In 4, the form leaves a lasting rearrangement of the film.", "r²SCAN, whole hole": 539.43, "r²SCAN, half a hole": 540.18, "LAK, whole hole": 539.41}], "agreement": {"margin": 0.07, "all methods": {"on_each_member's_sign": {"agree": 3, "disagree": 0}, "on_each_pair's_order": {"agree": 0, "disagree": 0, "too_close_to_tell": 3}}, "r²SCAN, half a hole against r²SCAN, whole hole": {"on_each_member's_sign": {"agree": 3, "disagree": 0}, "on_each_pair's_order": {"agree": 0, "disagree": 0, "too_close_to_tell": 3}, "mean_difference": 0.687, "mean_absolute_difference_as_percent_of_the_mean_size": 0.1, "mean_absolute_difference_in_changes_between_members_as_percent_of_their_mean_size": null}, "LAK, whole hole against r²SCAN, whole hole": {"on_each_member's_sign": {"agree": 3, "disagree": 0}, "on_each_pair's_order": {"agree": 1, "disagree": 0, "too_close_to_tell": 2}, "mean_difference": -0.02, "mean_absolute_difference_as_percent_of_the_mean_size": 0.0, "mean_absolute_difference_in_changes_between_members_as_percent_of_their_mean_size": null}}}]}